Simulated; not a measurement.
{"formula": "Cu2Ag5", "space_group": "I4/mmm", "property": "Bader charges", "method": {"name": "r²SCAN, with Bader's analysis of the density", "program": "our DFT code", "known_error": "In our tests on over 100 crystals, our DFT code's and VASP's mean charges of an element differed by 0.01 e in the median, and by about 0.3 e at most, in perchlorates, where our DFT code's match a calculation with all the electrons."}, "notes": ["A Bader charge is not an oxidation state: in a salt it's usually smaller, and in an alloy it also counts how the atoms share the space.", "Our own script averages the atoms' charges, and gives any maximum of the density on a bond between two like atoms of a non-metal or metalloid to those atoms.", "Electrons between the atoms, as in an electride, count as an atom's unless the density has a maximum there."], "values": {"mean_charges_e": {"Cu": 0.05, "Ag": -0.02}, "mean_basin_volumes_Å3": {"Cu": 12.2, "Ag": 17.0}}, "structure": {"cell": {"a": 2.869, "c": 26.568}, "sites": [["Cu", "4e", 0, 0, 0.2761], ["Ag", "2a", 0, 0, 0], ["Ag", "4e", 0, 0, 0.1574], ["Ag", "4e", 0, 0, 0.4214]], "relaxed_in": "r²SCAN", "starting_structure": "a calculated one from the Open Quantum Materials Database"}, "ground_state": {"method": "r²SCAN", "program": "our DFT code", "energy_above_hull_meV_per_atom": 45, "magnetic_order": "none"}, "run_times": {"this_property": ["Our DFT code, r²SCAN single point with Bader charges (7 atoms, 784 k-points): 25 s on 4 vCPUs (AMD EPYC)."]}}